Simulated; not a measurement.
{"formula": "NbSe2", "space_group": "P-6m2", "property": "Raman spectrum", "method": {"name": "harmonic modes at Γ, from force constants by displacements in r²SCAN+rVV10", "program": "The DFT code, with our own scripts for the modes and their symmetries", "known_error": "In our tests on 8 metals, half of 23 measured Raman lines were met within 2.1%, but three were 13 to 15% off."}, "notes": ["Only a few kinds of bond are examined in naming a mode's motion, so it may also stretch others.", "The lines' areas aren't calculated.", "Scattering by magnons is left out.", "The k-points can move a metal's low modes far: in our tests a denser mesh raised one by half in one metal, and made a large imaginary one real in another.", "The remaining notes are on the crystal's structure and ground state.", "r²SCAN+rVV10 can give a metal moments that are too large, or that the real one lacks, and can choose the wrong order."], "caution": "Some of these results are doubtful; see the notes after them.", "structure": {"cell": {"a": 3.474, "c": 25.723}, "sites": [["Nb", "1a", 0, 0, 0], ["Nb", "1d", "1/3", "2/3", 0.5], ["Nb", "2g", 0, 0, 0.2488], ["Se", "2g", 0, 0, 0.4351], ["Se", "2h", "1/3", "2/3", 0.0648], ["Se", "2i", "2/3", "1/3", 0.1842], ["Se", "2i", "2/3", "1/3", 0.3138]], "relaxed_in": "r²SCAN+rVV10", "starting_structure": "a measured one from the Crystallography Open Database"}, "values": {"lines_allowed_by_symmetry": 16, "strongest_line_cm-1": null, "strongest_line_percent_of_area": null, "strongest_line_efficiency_1e-9_per_cm_per_sr": null, "total_efficiency_1e-9_per_cm_per_sr": null, "lines": [{"frequency_cm-1": 17, "symmetry": "E″", "kinetic_energy_and_motion": "Se 63%, Nb 37%"}, {"frequency_cm-1": 17, "symmetry": "E′", "kinetic_energy_and_motion": "Se 63%, Nb 37%"}, {"frequency_cm-1": 24, "symmetry": "E′", "kinetic_energy_and_motion": "Se 62%, Nb 38%"}, {"frequency_cm-1": 31, "symmetry": "A1′", "kinetic_energy_and_motion": "Se 62%, Nb 38%"}, {"frequency_cm-1": 130, "symmetry": "E″", "kinetic_energy_and_motion": "Se 100%"}, {"frequency_cm-1": 131, "symmetry": "E″", "kinetic_energy_and_motion": "Se 100%"}, {"frequency_cm-1": 132, "symmetry": "E′", "kinetic_energy_and_motion": "Se 100%"}, {"frequency_cm-1": 133, "symmetry": "E″", "kinetic_energy_and_motion": "Se 100%"}, {"frequency_cm-1": 223, "symmetry": "A1′", "kinetic_energy_and_motion": "Se 100%"}, {"frequency_cm-1": 228, "symmetry": "A1′", "kinetic_energy_and_motion": "Se 100%"}, {"frequency_cm-1": 232, "symmetry": "A1′", "kinetic_energy_and_motion": "Se 100%"}, {"frequency_cm-1": 233, "symmetry": "E′", "kinetic_energy_and_motion": "Nb 63%, Se 37%; stretches Nb–Se"}, {"frequency_cm-1": 235, "symmetry": "E″", "kinetic_energy_and_motion": "Nb 63%, Se 37%; stretches Nb–Se"}, {"frequency_cm-1": 235, "symmetry": "E′", "kinetic_energy_and_motion": "Nb 63%, Se 37%; stretches Nb–Se"}, {"frequency_cm-1": 238, "symmetry": "E′", "kinetic_energy_and_motion": "Nb 63%, Se 37%; stretches Nb–Se"}, {"frequency_cm-1": 297, "symmetry": "A1′", "kinetic_energy_and_motion": "Nb 62%, Se 38%; stretches Nb–Se"}], "optical_modes_by_where_symmetry_allows_them": {"Raman": "5A1′ + 5E″", "infrared": "6A2″", "Raman and infrared": "6E′"}}, "ground_state": {"method": "r²SCAN+rVV10", "program": "dft", "energy_above_hull_meV_per_atom": 0, "magnetic_order": "ferromagnetic", "kind_of_order_is_decided_in_this_method": false}, "notes_on_the_results": {"notes": ["In r²SCAN+rVV10 the crystal has no gap, so any laser would be in resonance.", "The lowest frequency is too near zero to tell whether the crystal would distort, since for such a vibration a real one under 20 cm⁻¹ can't be told from an imaginary one.", "A separate calculation of its harmonic spectrum, by frozen waves, found no imaginary mode at its own wavevectors.", "The remaining notes are on the crystal's structure and ground state.", "The magnetic order is undecided, since the lowest states are too close to rank with confidence."]}, "run_times": {"this_property": ["r²SCAN+rVV10 finite-difference Γ-point phonons with their ground state (12 atoms, 392 k-points, spin-polarised): 18 min on 16 vCPUs (AMD EPYC)."]}}